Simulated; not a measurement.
{"formula": "Mg2HfO4", "space_group": "Fd-3m", "property": "relaxed structure and formation energy", "method": {"name": "r²SCAN", "program": "dft", "known_error": "On oxides and halides in our tests, it missed measured formation enthalpies by 0.07 eV per atom and volumes by 1% on average. Its competing phases and elements may have used any of our builds. Put on one zero, their energies agreed within 0.13 meV per atom in nine of ten, but about one magnetic run in fifty ended in another state."}, "notes": ["A learned potential took the relaxation's first steps, and DFT finished it. No distortion of lower symmetry was looked for, except any that an order of spins or orbitals brings, so the crystal may be unstable against one.", "The values with spin–orbit coupling rest on a further run, with no atom moved. All the others leave it out.", "The hull is built from a list of measured and predicted phases of these elements, in the same method. Most of those were relaxed by a learned potential and then loosely by DFT, which in a few left the potential's cell as it was.", "In our tests the cohesive energies of 22 transition metals missed by 0.4 eV per atom on average, and a compound carries its elements' errors in proportion.", "The formation energy is relative to hcp Mg, hcp Hf and O₂ molecules.", "The gap in r²SCAN is typically 20 to 30% too narrow, by our tests."], "values": {"formation_energy_eV_per_atom": -3.25, "energy_above_hull_meV_per_atom": 78, "cohesive_energy_eV_per_atom": 6.27, "band_gap_eV": 5.22, "gap_is_direct": false, "least_direct_gap_eV": 5.4, "density_g_per_cm3": 6.07, "volume_Å3_per_atom": 11.37, "magnetic_order": "none", "formation_energy_with_spin_orbit_eV_per_atom": -3.25, "band_gap_with_spin_orbit_eV": 5.22, "least_direct_gap_with_spin_orbit_eV": 5.39, "dimensions_of_bonding": 3, "is_polar": false, "nearest_neighbours_Å": {"Hf–O": 1.96, "Mg–O": 2.09}, "neighbours": {"Mg": "6 O at 2.09 Å [MgO₆ octahedron, angles 87 to 93°]", "Hf": "4 O at 1.96 Å [HfO₄ tetrahedron]", "O": "1 Hf at 1.96 Å and 3 Mg at 2.09 Å"}, "shortest_distances_of_other_pairs_Å": {"Mg–Mg": 3.04, "Mg–Hf": 3.57, "Hf–Hf": 3.73}, "lowest_mixture_of_other_formulas": [{"formula": "MgO", "space_group": "Fm-3m", "share_of_atoms": 0.571, "formation_energy_eV_per_atom": -2.973, "structure_is_from": "the Materials Project"}, {"formula": "HfO2", "space_group": "P2_1/c", "share_of_atoms": 0.429, "formation_energy_eV_per_atom": -3.802, "structure_is_from": "the Materials Project"}], "energy_above_that_mixture_meV_per_atom": 78}, "structure": {"origin_choice": 2, "cell": {"a": 8.603}, "sites": [["Mg", "16c", 0, 0, 0], ["Hf", "8b", 0.375, 0.375, 0.375], ["O", "32e", 0.2433, 0.2433, 0.2433]], "relaxed_in": "r²SCAN", "before_relaxation": {"source": "a calculated one from the Open Quantum Materials Database", "space_group": "Fd-3m", "origin_choice": 2, "cell": {"a": 8.588}, "sites": [["Mg", "16c", 0, 0, 0], ["Hf", "8b", 0.375, 0.375, 0.375], ["O", "32e", 0.243, 0.243, 0.243]]}}, "notes_on_the_results": {"notes": ["Through its 6 O, Mg shares edges with 6 Mg, and corners with 6 Hf. Through its 4 O, Hf shares corners with 12 Mg.", "Another structure of this formula, one built by analogy in space group Pbam, lies 20 meV per atom above the crystal.", "No moments survive from a start with parallel spins.", "The band gap is indirect, from X to Γ. The least direct gap lies at Γ."]}, "run_times": {"relaxation_and_ground_state": ["The learned potential PET-MAD, first guess at the structure, which DFT may not use (14 atoms): 15 s on 4 vCPUs (AMD EPYC).", "r²SCAN single point, 3 runs (14 atoms): from 6 s (6×6×6 k-mesh) to 9 s (4×4×4 k-mesh, spin-polarised) on 4 vCPUs (AMD EPYC), summing to 21 s.", "r²SCAN relaxation (14 atoms, 4×4×4 k-mesh, 5 steps): 8 s on 4 vCPUs (AMD EPYC).", "r²SCAN single point with band energies, 2 runs (14 atoms, 4×4×4 k-mesh): 8 s (bands at 32 k-points) and 8 s (bands at 12 k-points) on 4 vCPUs (AMD EPYC).", "r²SCAN+SOC single point with band energies (14 atoms, 4×4×4 k-mesh, bands at 9 k-points): 16 s on 4 vCPUs (AMD EPYC).", "Together these used 5.1 vCPU-minutes."]}}